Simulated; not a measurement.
{"formula": "Ag3BiO3", "space_group": "I4_1", "property": "point defect", "of": {"defect": "Bi vacancy", "site": ["Bi", "8b", 0.0986, 0.7783, 0.6299]}, "method": {"name": "HSE06 supercell at one k-point, with the atoms held where r²SCAN left them after a search in PBEsol, and corrected for its size", "program": "VASP 6.6.1, with our DFT code for the band gap and the permittivities, and pydefect 0.10.1 for the correction"}, "notes": ["At a charge of −1 or above, the vacancy's holes can bond the anions around it in many ways. So further starting structures brought those anions together, or moved one towards the empty site. The most promising new structures, if any, were also relaxed in r²SCAN, and count where it finds them clearly lower. A still lower one isn't ruled out.", "In such a compound of Bi, HSE06's gap may be too wide as well as too narrow, and the levels' depths err with it.", "The remaining notes are on the crystal's structure and ground state.", "r²SCAN puts Cu's and Ag's filled d levels too high, so such a compound's gap is typically 0.8 to 1.5 eV too narrow, and can close."], "caution": "Some of these results are doubtful; see the notes after them.", "structure": {"cell": {"a": 14.276, "c": 8.783}, "sites": [["Ag", "8b", 0.0001, 0.2295, 0], ["Ag", "8b", 0.0263, 0.5886, 0.1168], ["Ag", "8b", 0.054, 0.4095, 0.7849], ["Ag", "8b", 0.0595, 0.9169, 0.2253], ["Ag", "8b", 0.1449, 0.1965, 0.7666], ["Ag", "8b", 0.1492, 0.7158, 0.2464], ["Bi", "8b", 0.0986, 0.7783, 0.6299], ["Bi", "8b", 0.0994, 0.2716, 0.3777], ["O", "8b", 0.0376, 0.9075, 0.6637], ["O", "8b", 0.0354, 0.3994, 0.3377], ["O", "8b", 0.0443, 0.2822, 0.6525], ["O", "8b", 0.0429, 0.7945, 0.3617], ["O", "8b", 0.1254, 0.245, 0.1317], ["O", "8b", 0.1277, 0.7558, 0.8762]], "relaxed_in": "r²SCAN", "starting_structure": "a measured one from the Crystallography Open Database"}, "values": {"host_band_gap_eV": 2.62, "stable_charges": null, "transition_levels": [{"charges": "+1/0", "above_valence_band_eV": null, "below_conduction_band_eV": null}, {"charges": "0/-1", "above_valence_band_eV": null, "below_conduction_band_eV": null}, {"charges": "-1/-3", "above_valence_band_eV": null, "below_conduction_band_eV": null}]}, "ground_state": {"method": "r²SCAN", "program": "our DFT code", "energy_above_hull_meV_per_atom": 3, "magnetic_order": "none"}, "notes_on_the_results": {"notes": ["Charges from +1 to −3 were calculated, in a supercell of 112 atoms whose images lie 11.0 Å apart. There, at one mean-value k-point, away from Γ, VASP relaxed 43 defect structures with PBEsol, and then, with r²SCAN, the best at each charge that the defect held. A relaxation stops, often at its first step in the second functional, once it is predicted to gain under 4 meV more in the first or 8 meV in the second, and that gain is counted. One that runs out of steps may have up to 50 meV left. The size correction (after Kumagai and Oba) uses a static permittivity of 15.0 to 17.0 by axis. Of two sites it is on the one that is lowest at a charge of −3, by 0.25 eV in PBEsol. Its other charges were started only there, and on another site its levels may differ.", "VASP then ran HSE06 on four of the defect's structures and on the perfect cell, with the atoms held. Those are the states that were stable in r²SCAN or might become so, and the hybrid hasn't tested any other charge. The valence-band top is the perfect cell's highest level, moved by r²SCAN's step from its k-point to the true top, and the gap of 2.6 eV is HSE06's by our DFT code. These values leave out spin–orbit coupling, which narrows the ground state's gap by 0.08 eV.", "As the Fermi level rises through the gap, the defect's charge seems to go from +1 to 0, then −1, then −3. (+1/0) isn't settled, and came out 0.36 eV above the valence-band top and 2.26 eV below the conduction-band bottom. (0/−1) isn't settled, and came out 0.40 eV above the valence-band top and 2.22 eV below the conduction-band bottom. (−1/−3) isn't settled: at a charge of −2, the search for a trapped hole found only one that has at most a quarter of its orbital on any one atom, and whose depth this method can't give. Such a carrier can still be a small polaron that one atom shares with its neighbours. By r²SCAN or r²SCAN+rVV10, with the self-interaction taken out, most that we examined had over two thirds of their orbital on seven atoms. Whatever that state's energy, the charges −1 and −3 cross 1.63 eV above the valence-band top and 0.99 eV below the conduction-band bottom. The charge of −1 may not be stable at all, since the state at a charge of −2 may lie lower.", "Counting from the valence-band top, the study from r²SCAN's energies, in the same gap, has (+1/−1) at 0.69 eV; (−1/−3) unsettled at 1.42 eV. Not all of that study's levels are settled.", "At a charge of −3, one O atom nearby moves 1.2 Å away from the site, and then has 2 Ag at 2.07 to 2.12 Å and 2 Bi at 2.32 to 2.51 Å. At a charge of −1, one Ag atom nearby moves 2.8 Å, into the empty site, and then has 2 O at 2.09 Å, and two O have formed a bond of 1.52 Å. At a charge of 0, with one unpaired electron and 56% of the atoms' spin on one Ag and one O, one Ag atom nearby moves 3.5 Å, into the empty site, and then has 4 O at 2.10 to 2.23 Å, and two O have formed a bond of 1.52 Å. At a charge of +1, one Ag atom nearby moves 3.4 Å, into the empty site, and then has 4 O at 2.03 to 2.10 Å, and two O have formed a bond of 1.51 Å.", "At a charge of +1, HSE06 leaves a force of 1.5 eV/Å, net of any in the perfect cell, on an atom, so that state might gain up to some tenths of an eV by relaxing.", "No charge more positive than +1 was calculated, though one was stable low in the gap for most such vacancies that we took further, so a level may be missing. At a charge of 0 and +1 it has in effect become Ag on Bi's site beside a vacancy of Ag. No barrier to that change was calculated, so a plain vacancy may persist, with other levels. Only the nearest neighbours are listed, so longer bonds may be left out.", "The study in r²SCAN has these doubts, which the hybrid hasn't tested. With the Fermi level at the conduction-band bottom, Ag on Bi's site and a distant vacancy of Ag together cost 1.3 eV less, so there this vacancy may turn into such a pair."], "on_the_method": {"known_error": "This sort of defect wasn't checked systematically, but donors' levels deeper than 0.1 eV were 0.3 eV from measured ones on average, and anion vacancies' 0.5 eV."}}, "run_times": {"this_property": ["Our DFT code, HSE06 single point with band energies (56 atoms, 2×2×2 k-mesh, bands at 2 k-points): 8.8 min on 32 vCPUs (Intel Xeon).", "Our DFT code, r²SCAN single point with band energies (56 atoms, 24 k-points, bands at 4 k-points): 39 s on 16 vCPUs (Intel Xeon).", "Our DFT code, r²SCAN DFPT Γ-point phonons, permittivity and Born charges with their ground state (56 atoms, 3×3×3 k-mesh, further k-points of its own for the field's response): 21 min on 16 vCPUs (Intel Xeon).", "pydefect, finite-size charge corrections, 52 runs: 2 to 5 s each on 4 vCPUs, summing to 2.1 min.", "Its runs, timed or not, include those on the perfect crystal, and the semilocal search for the defect's structures."]}}